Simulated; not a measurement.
{"formula": "Pa2FePt3Si4", "space_group": "P-4m2", "property": "electric field gradients and quadrupole couplings", "method": {"name": "r²SCAN", "program": "dft", "known_error": "These runs use the DFT code's usual PAW data, as the ground state did."}, "notes": ["The gradients are for atoms at rest. Vzz is the tensor's principal value of largest size. A site's number counts its element's sites in the structure's order.", "Spin–orbit coupling is left out, which can move the gradients at and beside Pa and Pt. In our tests it moved some heavy elements' by next to nothing, and Bi's in Bi₂Se₃ by over half.", "The gradients are those of the magnetic state, whose order, uneven filling of the orbitals or slight distortion can give a site a gradient or an asymmetry that the structure's symmetry forbids. Where it makes a site's atoms differ, the largest is given.", "The remaining notes are on the crystal's structure and ground state.", "Few compounds of Pa have been made, so a missing competing phase is likelier than usual.", "DFT can miss strong correlation in the 5f bands of protactinium, so the real states at the Fermi level may be quite different.", "r²SCAN can give a metal moments that are too large, or that the real one lacks, and can choose the wrong order."], "caution": "Some of these results are doubtful; see the notes after them.", "values": {"sites": {"Pa": {"Vzz_1e21_V_per_m2": null}, "Fe": {"Vzz_1e21_V_per_m2": -2.31, "asymmetry": 0.0}, "Pt1": {"Vzz_1e21_V_per_m2": -13.4, "asymmetry": 0.0, "Vzz_axis": "along c"}, "Pt2": {"Vzz_1e21_V_per_m2": 1.66, "asymmetry": 0.58, "Vzz_axis": "along c (towards a neighbouring Si)"}, "Si1": {"Vzz_1e21_V_per_m2": -2.54, "asymmetry": 0.0}, "Si2": {"Vzz_1e21_V_per_m2": -2.69, "asymmetry": 0.0}, "Si3": {"Vzz_1e21_V_per_m2": -0.55, "asymmetry": 0.61}}}, "structure": {"cell": {"a": 4.164, "c": 9.665}, "sites": [["Pa", "2g", 0, 0.5, 0.2392], ["Fe", "1a", 0, 0, 0], ["Pt", "1b", 0.5, 0.5, 0], ["Pt", "2g", 0, 0.5, 0.6252], ["Si", "1c", 0.5, 0.5, 0.5], ["Si", "1d", 0, 0, 0.5], ["Si", "2g", 0, 0.5, 0.8734]], "relaxed_in": "r²SCAN", "starting_structure": "a calculated one from the Alexandria database"}, "ground_state": {"method": "r²SCAN", "program": "dft", "energy_above_hull_meV_per_atom": 0, "magnetic_order": "antiferromagnetic"}, "notes_on_the_results": {"notes": ["In 10²¹ V/m², Vzz comes out as +15.3 (asymmetry 0.07) at Pa. That isn't given as a value, since the f shell may be partly filled, and this calculation can't be relied on for which of its orbitals are filled.", "At Pt2, a coarser mesh of k-points changes the gradient by 8%.", "By Löwdin's projections in the DFT code, Pt1's d orbitals hold 8.83 electrons, and dxy + dx²−y² − (dxz + dyz)/2 − dz² is +0.02, with z along the axis of Vzz; Pt2's d orbitals hold 8.83 electrons, and dxy + dx²−y² − (dxz + dyz)/2 − dz² is −0.05, with z along the axis of Vzz. These counts move charge from anions to cations, so they compare only between sites with like neighbours, and to about 0.03 electron. A positive imbalance makes Vzz more positive, but uneven p orbitals, which aren't counted, often outweigh it.", "The gradient at Pt1 and Pt2 is what is left of large parts that cancel.", "At Fe, Si1, Si2 and Si3, a coarser mesh of k-points may change the gradient by up to a quarter, or by 0.04 × 10²¹ V/m² where it is small.", "We haven't compared a gradient at Pt1 and Pt2 with measurement, so the known error doesn't cover it."]}, "run_times": {"this_property": ["r²SCAN single point with electric field gradients (20 atoms, 576 k-points, spin-polarised): 2.0 min on 16 vCPUs (Intel Xeon).", "r²SCAN single point with electric field gradients on a coarser k-mesh as a check (20 atoms, 288 k-points, spin-polarised): 7.8 min on 4 vCPUs (Intel Xeon).", "r²SCAN single point (20 atoms, 288 k-points, spin-polarised): 3.6 min on 16 vCPUs (Intel Xeon).", "Together these used 2.0 vCPU-hours."]}}